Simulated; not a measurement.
{"formula": "RbHgMnBr5", "space_group": "C2/c", "property": "band gap", "method": {"name": "HSE06, without phonons or spin–orbit coupling, but for the values that name the coupling", "program": "dft", "known_error": "We have no test on such magnets, and in our tests on 44 magnetic insulators of 3d metals HSE06 missed the measured gap by 0.7 eV on average."}, "notes": ["Whether the gap is direct is judged in the zone of the magnetic cell, which is twice as large as the crystal's primitive cell and folds its bands.", "That is with the moments along c, and is only an estimate, since a magnet's band edges may be other states in the two methods.", "The remaining notes are on the crystal's structure and ground state.", "r²SCAN+U+rVV10 can choose the wrong magnetic order, or give one to a crystal that really has none."], "structure": {"cell": {"a": 9.337, "b": 12.742, "c": 9.562, "beta": 110.82}, "sites": [["Rb", "4e", 0, 0.3568, 0.25], ["Hg", "4a", 0, 0, 0], ["Mn", "4e", 0, 0.6838, 0.25], ["Br", "4e", 0, 0.0861, 0.25], ["Br", "8f", 0.1253, 0.2048, 0.6112], ["Br", "8f", 0.1821, 0.4269, 0.9555]], "relaxed_in": "r²SCAN+U+rVV10 (U = 1.7 eV on Mn)", "starting_structure": "a calculated one from the Alexandria database"}, "values": {"band_gap_eV": 2.49, "gap_type": "direct", "least_direct_gap_eV": 2.49, "band_gap_with_spin_orbit_eV": 2.46, "sizes_of_the_largest_moments_within_atomic_spheres_μB": {"Mn": 4.42}}, "ground_state": {"method": "r²SCAN+U+rVV10", "program": "dft", "energy_above_hull_meV_per_atom": 59, "band_gap_eV": 1.85, "band_gap_with_spin_orbit_eV": 1.82, "magnetic_order": "antiferromagnetic"}, "notes_on_the_results": {"notes": ["The gap with spin–orbit coupling is HSE06's, less the 0.03 eV that the coupling takes from the gap in r²SCAN+U+rVV10 on this structure."]}, "run_times": {"this_property": ["HSE06 single point with band energies (32 atoms, 6 k-points, bands at 6 k-points, spin-polarised): 84 s on 32 vCPUs (Intel Xeon)."]}}